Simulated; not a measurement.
{"formula": "TiO2", "space_group": "I4_1/amd", "property": "a dopant's or impurity's charge states, levels and formation energy", "of": {"defect": "C on Ti's site"}, "series": ["Guests on Ti's site in TiO2 (I4_1/amd)", "C on Ti's site in different crystals"], "results": {"r²SCAN": {"method": {"name": "r²SCAN supercell at one k-point, searched from several starting structures in PBEsol, corrected for its size, and set against HSE06's band edges, with the energies of the states that are stable or nearly so from a larger supercell of 144 atoms", "program": "VASP 6.6.1 for the supercells and the alignment of the band edges, and our DFT code for the host's permittivities, gap in HSE06 and competing phases, with our own scripts for the search, the relaxations and the size correction", "known_error": "As it's run here, against 16 measured levels of s and p elements on a site (12 in Si or Ge), this method was 0.09 eV off on average, or 7% of the gap (34% at worst), where guessing mid-gap is 31% off. That passed our mark. It gave no value for 2 more. The tests of the method as it's run here weren't blind: the calculation, and our rules for which values count, were refined after results on those cases had been seen, though nothing was fitted to them. Formation energies were checked only for 8 interstitial 3d metals in Si, and were 0.43 eV (16%) from measured ones on average, and mostly too low.", "formation_energies": "They are VASP's, all lowered by 0.17 eV, which is our DFT code's difference from it on single points at a charge of 0, each with its own elements. That is because VASP's PAW files here are lighter."}, "values": {"host_band_gap_in_HSE06_eV": 3.63, "stable_charges": null, "transition_levels": [{"charges": "+4/+3", "above_valence_band_eV": 0.75, "below_conduction_band_eV": 2.89}, {"charges": "+3/+2", "above_valence_band_eV": null, "below_conduction_band_eV": null}, {"charges": "+2/0", "above_valence_band_eV": null, "below_conduction_band_eV": null}], "formation_energy_with_fermi_level_at_valence_band_top_eV": {"+4": -2.58, "+3": -1.83, "+2": null, "+1": 1.07, "0": 1.92}, "formation_energy_with_fermi_level_in_mid_gap_eV": 1.92, "growth_for_these_energies": {"favours_the_defect": "most", "chemical_potentials_from_elements_at_0_K_eV": {"C": -1.89, "Ti": -7.8}, "in_equilibrium_with": ["solid CO₂ from the Materials Project"]}, "unpaired_electrons": {"+4": 0, "+3": 1, "+2": 0, "0": 0}}, "bader_charges": {"method": "Bader's partition of r²SCAN's density in our DFT code, on VASP's structures and spins, in units of e. They are usually much smaller than formal charges.", "by_the_cell's_charge": {"+4": {"guest": 2.37, "atom_that_it_replaces": 2.37, "nearest_neighbours": [{"element": "O", "count": 3, "in_the_perfect_crystal": -1.19}]}, "+3": {"guest": 2.37, "atom_that_it_replaces": 2.37, "nearest_neighbours": [{"element": "O", "count": 3, "in_the_perfect_crystal": -1.19}]}, "0": {"guest": 2.37, "atom_that_it_replaces": 2.37, "nearest_neighbours": [{"element": "O", "count": 3, "mean_charge": -1.26, "in_the_perfect_crystal": -1.19}]}}}, "second_code": {"method": "Our DFT code repeated the stable states in r²SCAN as single points on VASP's structures and spins, with its own PAW files and its own energies of the elements. It then searched each for a lower electronic state, with the spin free and the atoms held. The structures, the band edges, any change in a larger supercell and any hydrogen-like estimate are taken from the first calculation, so those aren't checked.", "levels_above_valence_band": {"(+4/+3)": {"VASP_eV": 0.75, "dft_eV": 0.75, "difference_as_percent_of_the_gap": 0.2}}, "formation_energy_from_the_elements_in_mid_gap": {"VASP_eV": 8.01, "dft_eV": 7.84, "difference_as_percent": -2.2}, "search_by_charge": {"+4": "It found no state more than 0.05 eV lower.", "+3": "It found no state more than 0.05 eV lower.", "0": "It found no state more than 0.05 eV lower."}}}, "HSE06": {"method": {"name": "HSE06 supercell at one k-point, with the atoms relaxed from where r²SCAN left them after a search in PBEsol, and also from where the other hybrid did, and corrected for its size, with r²SCAN's changes of energy in a larger supercell of 144 atoms", "program": "Our DFT code, after the semilocal runs in VASP 6.6.1, with our own scripts for the search, the relaxations and the size correction", "known_error": "As it's run here, against 18 measured levels of s and p elements on a site (13 in Si or Ge), this method was 0.08 eV off on average, or 9% of the gap (36% at worst), and mostly too high, where guessing mid-gap is 32% off. That passed our mark. The tests of the method as it's run here weren't blind: the calculation, and our rules for which values count, were refined after results on those cases had been seen, though nothing was fitted to them."}, "values": {"host_band_gap_eV": 3.67, "stable_charges": null, "transition_levels": [{"charges": "+4/+3", "above_valence_band_eV": 0.93, "below_conduction_band_eV": 2.74}, {"charges": "+3/0", "above_valence_band_eV": null, "below_conduction_band_eV": null}]}}, "DD-RSH-CAM": {"method": {"name": "DD-RSH-CAM supercell at one k-point, with the atoms relaxed from where r²SCAN left them after a search in PBEsol, and also from where the other hybrid did, and corrected for its size, with r²SCAN's changes of energy in a larger supercell of 144 atoms", "program": "Our DFT code, after the semilocal runs in VASP 6.6.1, with our own scripts for the search, the relaxations and the size correction", "known_error": "As it's run here, against 16 measured levels of s and p elements on a site (13 in Si or Ge), this method was 0.10 eV off on average, or 10% of the gap (42% at worst), and mostly too high, where guessing mid-gap is 31% off. That passed our mark. It gave no value for 2 more. The tests of the method as it's run here weren't blind: the calculation, and our rules for which values count, were refined after results on those cases had been seen, though nothing was fitted to them."}, "values": {"host_band_gap_eV": 4.66, "stable_charges": null, "transition_levels": [{"charges": "+4/+3", "above_valence_band_eV": 1.22, "below_conduction_band_eV": 3.44}, {"charges": "+3/0", "above_valence_band_eV": null, "below_conduction_band_eV": null}]}}}, "formation_energy_from_the_elements_in_mid_gap": {"about": "The guest comes from its element at 0 K, and any atom that it replaces returns to its own, so no compound limits their chemical potentials. The Fermi level is in the middle of HSE06's gap, and each method has its own lowest charge there. The elements have r²SCAN's structures and magnetic orders in each method, but for weak moments and moves worth under 0.05 eV, and any change that r²SCAN found in a larger supercell is added in each. Unless it's noted otherwise, the r²SCAN and rev-vdW-DF2 values are VASP's, shifted by our DFT code's difference from it on single points in r²SCAN. The HSE06 value comes from the same code and supercells as its levels, with no dispersion forces. The rev-vdW-DF2 value comes from single points in VASP on r²SCAN's structures and spins, at each charge within 0.5 eV of the lowest in r²SCAN. HSE06's and rev-vdW-DF2's formation energies haven't been checked against measurements.", "r²SCAN": {"program": "VASP, shifted towards our DFT code", "charge": 0, "energy_eV": 7.84}, "HSE06": {"no_value": "It isn't settled in this method."}, "rev-vdW-DF2": {"program": "VASP, shifted towards our DFT code", "charge": 0, "energy_eV": 7.21}, "agreement": {"on_the_sign": "they agree", "spread_eV": 0.63, "spread_as_percent_of_the_mean_size": 8}}, "explaining_quantities": {"about": "These are for the first supercell, and the charges that came out stable, except those whose energy is only an estimate. Each functional relaxes from the last one's structure, and stops once it's predicted to gain under 8 meV more (16 in r²SCAN, after its first step), so distances may be a few hundredths of an Å off its own minimum, or still the last one's. One k-point can split bonds that should be equal, by as much as 6% for a soft centre in a narrow gap, and so a splitting of that size doesn't show a real distortion. A guest's move off its site may be false too. Orbitals are Kohn–Sham ones at the supercell's one k-point, which misses the band edges, and count from that functional's own valence-band top with no correction for the cell's charge, so they aren't transition levels. The nearest atoms needn't all be bonded.", "host_band_edges_on_r²SCAN's_structure_with_the_mean_potentials_aligned": {"r²SCAN": {"valence_band_top_eV": 0.0, "conduction_band_bottom_eV": 2.51}, "HSE06": {"valence_band_top_eV": -0.63, "conduction_band_bottom_eV": 3.0}}, "host_static_permittivity_in_r²SCAN_principal_values": [27.2, 58.1, 58.1], "r²SCAN": {"moments_and_shares": "within VASP's atomic spheres", "nearest_atoms_of_the_replaced_atom_Å": {"O": [1.93, 1.93, 1.93, 1.93, 1.99, 1.99]}, "by_charge": {"+4": {"is_settled": false, "nearest_atoms_Å": {"O": [1.27, 1.3, 1.32, 2.27, 2.7], "Ti": [2.5]}, "guest_off_its_site_Å": 1.19, "largest_move_of_a_host_atom_Å": 1.35, "the_cell's_moment_μB": 0, "highest_filled_orbital": {"eV": 0.39, "percent_on_the_guest": 0}, "lowest_empty_orbital": {"eV": 2.96, "percent_on_the_guest": 0}}, "+3": {"is_settled": false, "nearest_atoms_Å": {"O": [1.27, 1.29, 1.33, 2.8, 2.81], "Ti": [2.53]}, "guest_off_its_site_Å": 1.15, "largest_move_of_a_host_atom_Å": 1.02, "the_cell's_moment_μB": 1, "moment_on_the_guest_μB": 0.0, "highest_filled_orbital": {"eV": 0.66, "percent_on_the_guest": 0}, "lowest_empty_orbital": {"eV": 2.11, "percent_on_the_guest": 0}}, "0": {"is_settled": false, "nearest_atoms_Å": {"O": [1.27, 1.29, 1.31, 2.79, 2.86], "Ti": [2.52]}, "guest_off_its_site_Å": 1.16, "largest_move_of_a_host_atom_Å": 0.49, "the_cell's_moment_μB": 0, "highest_filled_orbital": {"eV": -0.04, "percent_on_the_guest": 0}, "lowest_empty_orbital": {"eV": 2.98, "percent_on_the_guest": 0}}}}, "HSE06": {"moments_and_shares": "Hirshfeld's and Voronoi's, in our DFT code", "nearest_atoms_of_the_replaced_atom_Å": {"O": [1.94, 1.94, 1.93, 1.93, 1.98, 1.98]}, "by_charge": {"+4": {"is_settled": false, "nearest_atoms_Å": {"O": [1.27, 1.28, 1.3, 2.32, 2.72], "Ti": [2.49]}, "guest_off_its_site_Å": 1.21, "largest_move_of_a_host_atom_Å": 1.36, "the_cell's_moment_μB": 0, "highest_filled_orbital": {"eV": 0.53, "percent_on_the_guest": 1}, "lowest_empty_orbital": {"eV": 4.22, "percent_on_the_guest": 0}}, "+3": {"is_settled": false, "nearest_atoms_Å": {"O": [1.26, 1.28, 1.31, 2.8, 2.8], "Ti": [2.52]}, "guest_off_its_site_Å": 1.17, "largest_move_of_a_host_atom_Å": 1.07, "the_cell's_moment_μB": 1, "moment_on_the_guest_μB": 0.0, "highest_filled_orbital": {"eV": 0.83, "percent_on_the_guest": 0}, "lowest_empty_orbital": {"eV": 3.82, "percent_on_the_guest": 0}}, "0": {"is_settled": false, "nearest_atoms_Å": {"O": [1.27, 1.28, 1.3, 2.84, 2.86], "Ti": [2.52]}, "guest_off_its_site_Å": 1.17, "largest_move_of_a_host_atom_Å": 0.47, "the_cell's_moment_μB": 0, "highest_filled_orbital": {"eV": -0.07, "percent_on_the_guest": 0}, "lowest_empty_orbital": {"eV": 4.19, "percent_on_the_guest": 0}}}}, "DD-RSH-CAM": {"moments_and_shares": "Hirshfeld's and Voronoi's, in our DFT code", "nearest_atoms_of_the_replaced_atom_Å": {"O": [1.94, 1.94, 1.94, 1.94, 1.96, 1.96]}, "by_charge": {"+4": {"is_settled": false, "nearest_atoms_Å": {"O": [1.26, 1.27, 1.29, 2.33, 2.72], "Ti": [2.49]}, "guest_off_its_site_Å": 1.21, "largest_move_of_a_host_atom_Å": 1.39, "the_cell's_moment_μB": 0, "highest_filled_orbital": {"eV": 0.53, "percent_on_the_guest": 1}, "lowest_empty_orbital": {"eV": 5.2, "percent_on_the_guest": 0}}, "+3": {"is_settled": false, "nearest_atoms_Å": {"O": [1.28, 1.3, 2.75, 2.83], "Ti": [2.48]}, "guest_off_its_site_Å": 1.19, "largest_move_of_a_host_atom_Å": 1.35, "the_cell's_moment_μB": 1, "moment_on_the_guest_μB": 0.0, "highest_filled_orbital": {"eV": 0.7, "percent_on_the_guest": 0}, "lowest_empty_orbital": {"eV": 5.01, "percent_on_the_guest": 1}}, "0": {"is_settled": false, "nearest_atoms_Å": {"O": [1.26, 1.28, 1.29, 2.85, 2.87], "Ti": [2.5]}, "guest_off_its_site_Å": 1.19, "largest_move_of_a_host_atom_Å": 0.48, "the_cell's_moment_μB": 0, "highest_filled_orbital": {"eV": -0.04, "percent_on_the_guest": 0}, "lowest_empty_orbital": {"eV": 5.16, "percent_on_the_guest": 0}}}}}, "structure": {"host": {"relaxed_in": "r²SCAN", "relaxed_by": "our DFT code", "origin_choice": 2, "cell": {"a": 3.778, "c": 9.58}, "sites": [["Ti", "4a", 0, 0.75, 0.125], ["O", "8e", 0, 0.25, 0.0823]], "starting_structure": "a measured one from the Crystallography Open Database"}, "defect_in_r²SCAN": {"supercell_vectors_Å": [[0.0, 0.0, 9.58], [-7.555, 7.555, 0.0], [-9.444, -1.889, 4.79]], "the_16_nearest_atoms_from_the_guest_by_charge_Å": {"+4, not settled": [["O", -0.46, 0.92, -0.75], ["O", 1.13, -0.6, -0.2], ["O", -0.54, -0.35, 1.15], ["O", -1.33, -1.53, -1.01], ["Ti", 1.38, -0.86, 1.9], ["O", -2.49, -0.97, -0.4], ["O", -1.01, -1.0, -2.32], ["O", 1.34, 1.1, 2.26], ["Ti", -2.54, -0.73, 1.72], ["Ti", -0.68, 1.07, -2.91], ["Ti", -0.65, 3.12, -0.52], ["O", 1.25, 2.99, -0.15], ["Ti", 3.23, -0.78, -0.66], ["O", -0.62, 3.01, 1.43], ["O", 3.12, 1.1, -1.0], ["O", 3.12, -0.89, 1.33]], "+3, not settled": [["O", -0.55, -0.87, -0.74], ["O", 1.16, 0.52, -0.19], ["O", -0.54, 0.43, 1.13], ["Ti", 1.41, 0.83, 1.93], ["O", -2.4, 1.42, -0.29], ["O", -1.5, 2.23, -0.81], ["O", 1.33, -1.11, 2.26], ["O", -0.54, 0.81, -2.73], ["O", 1.27, -2.88, -0.13], ["Ti", -2.49, 0.8, 1.78], ["Ti", -0.58, -3.1, -0.54], ["Ti", -0.54, -0.97, -3.01], ["Ti", 3.3, 0.75, -0.62], ["O", -0.61, -3.1, 1.47], ["O", -2.46, -1.13, 2.2], ["O", 3.21, -1.1, -0.99]], "0, not settled": [["O", -0.51, -0.87, -0.76], ["O", 1.16, 0.54, -0.2], ["O", -0.52, 0.39, 1.14], ["Ti", 1.36, 0.84, 1.95], ["O", -2.66, 0.82, -0.15], ["O", 1.35, -1.12, 2.27], ["O", -0.62, 2.73, -0.98], ["O", -0.67, 0.76, -2.84], ["O", 1.25, -2.93, -0.13], ["Ti", -0.63, -3.09, -0.53], ["Ti", -2.64, 0.78, 1.67], ["Ti", -0.62, -0.98, -3.04], ["O", -0.63, -2.96, 1.45], ["Ti", 3.23, 0.75, -0.61], ["O", 3.11, 0.83, 1.38], ["O", 3.18, -1.13, -0.98]]}}}, "notes": {"on all the methods": ["Charges from +4 to −2 were calculated, in a supercell of 72 atoms whose images lie 9.6 Å apart. There, at one mean-value k-point, away from Γ, VASP relaxed 88 defect structures with PBEsol, and then, with r²SCAN, the best at each charge that the defect held. A relaxation stops, often at its first step in the second functional, once it is predicted to gain under 4 meV more in the first or 8 meV in the second (16 after its first step), and that gain is counted. One that runs out of steps may have up to 50 meV left. The size correction (after Kumagai and Oba) uses a static permittivity of 27 to 58 by axis. Of the structures in PBEsol, 48 began from random distortions, at charges of +4, +3, +1 and 0, and 15 of these came to no usable end. Where PBEsol left other forms near the best there, the lowest few were relaxed in r²SCAN too. Last, six in PBEsol began from the best structure of a nearby charge, which led to a lower state at a charge of +2. That stage, with its finds carried to nearby charges, lowered the first supercell's own state by 0.19 eV at +3 and 0.32 eV at +2. Since the first supercell's size can decide between close structures, three more of them, at charges of +4 and +3, were relaxed in r²SCAN in a larger one too. No clearly lower state came of that.", "An electron that might trap itself beside it wasn't sought.", "This C has no valence electron left to give once the defect's charge is 0, so at +4 the further holes are on the host's atoms.", "Only the nearest neighbours are listed, so longer bonds may be left out.", "Every value leaves out spin–orbit coupling, which in r²SCAN hardly changes the host's gap.", "The host was relaxed with its symmetry kept. On a coarser k-mesh that both codes took, VASP's gap with the supercell's PAW files differs from our DFT code's in HSE06 by −0.082 eV (−2.3%), and in DD-RSH-CAM by −0.095 eV (−2.1%). The conduction-band bottom is set by our DFT code's gap, so depths below it from VASP's cells would change by as much against VASP's own.", "DD-RSH-CAM's share of exact exchange comes from the electronic permittivity in r²SCAN, and wasn't made self-consistent. Fitted to the screening in the random-phase approximation on r²SCAN's bands, its inverse range is 1.39 Å⁻¹.", "The search can still miss a lower structure. In 91 settled defects of a random sample, twelve further random starting structures at each charge that they held lowered the least energy at some Fermi level by over 0.1 eV in 11, in r²SCAN's first supercell. The median of those falls was 0.4 eV (17% of the gap), and the largest 1.9 eV. Counting unstable charges too, 27 of 424 states fell by over 0.1 eV. This record's values include no such further random structures.", "At a charge of +3 and +2, the search's last stage replaced its earlier state, for a gain of under 0.5 eV. That earlier state could still be the lower in a larger supercell or a hybrid.", "To scale any error here, 0.1 eV is 2.8% of this crystal's gap in HSE06. The tests and other runs of ours that the methods' notes cite mostly used earlier builds of the programs."], "on r²SCAN": ["Aligned by the mean electrostatic potential, HSE06's valence-band top lies 0.63 eV below r²SCAN's, and its conduction-band bottom 0.49 eV above r²SCAN's, whose gap is 2.51 eV with the supercell's settings. Unless it is said below, a deep level stays put while those edges move, so its depth changes by that edge's shift.", "With r²SCAN, VASP also relaxed the states that are stable or nearly so in a larger supercell, of 144 atoms whose images lie 12.2 Å apart, and corrected them likewise. That changed their energies by +0.25 eV at +4, +0.24 eV at +3, +0.11 eV at +2, −0.05 eV at +1 and −0.04 eV at 0. The results include those changes, while the structures and the relaxation that follows a capture are the first cell's. Any other charge takes the change of the nearest one that was repeated. Counting from the valence-band top, the first cell alone gave (+4/+3) at 0.75 eV; (+3/0) at 1.34 eV. Not all of that is settled.", "At a charge of 0, it has 3 O at 1.27 to 1.31 Å, where Ti had 6 O at 1.93 to 1.99 Å (of which 3 O are now 2.79 to 3.01 Å away), and lies 1.2 Å off the site. At a charge of +3, with one unpaired electron and 86% of the atoms' spin on two O, it has 3 O at 1.27 to 1.33 Å, where Ti had 6 O at 1.93 to 1.99 Å (of which 3 O are now 2.80 to 2.90 Å away), and lies 1.2 Å off the site, and one O atom has moved 1.0 Å off its site, and two O have formed a bond of 1.32 Å. At a charge of +4, it has 3 O at 1.27 to 1.32 Å, where Ti had 6 O at 1.93 to 1.99 Å (of which 3 O are now 2.27 to 2.72 Å away), and lies 1.2 Å off the site, and one O atom has moved 1.3 Å towards the defect's site, and two O have formed a bond of 1.43 Å.", "At a charge of +2 it or the atoms near it can rearrange, but the best such structure that was found misses being stable by 0.48 eV where it comes nearest: it has 3 O at 1.27 to 1.31 Å, where Ti had 6 O at 1.93 to 1.99 Å (of which 3 O are now 2.43 to 2.92 Å away), and lies 1.2 Å off the site, and one O atom has moved 1.1 Å off its site, and two O have formed a bond of 1.43 Å.", "The following capture's numbers are only for information, and aren't settled, since the energy of one of its two charges isn't. At a charge of +3 the defect can capture an electron from the conduction-band bottom, which frees 1.90 eV. Of that relaxation, 0.22 eV is the correction for the cell's size, mostly for the ions' polarisation beyond it. The motion and its forces are only those within the cell. Any error in HSE06's gap passes into these energies. So this capture's relaxation probably includes a step from one well to another, which one pair of parabolas doesn't describe, and no phonon energy, Huang–Rhys factor, barrier or width is given. The two charges' structures weren't found in matching places and orientations, and copies that are alike in the crystal can differ in energy in this supercell at its one k-point. So the final state was relaxed again from its copy nearest the initial structure, and ended 0.07 eV lower. The relaxation above is to the state as first found, and is unsure by at least that difference, which is 6% of it. This capture is at the level (+3/+2), 1.74 eV above the valence-band top and 1.90 eV below the conduction-band bottom. That isn't among the levels above, since the state at a charge of +2 misses being stable by 0.48 eV where it comes nearest. In that state, it has 3 O at 1.27 to 1.31 Å, where Ti had 6 O at 1.93 to 1.99 Å (of which 3 O are now 2.43 to 2.92 Å away), and lies 1.2 Å off the site, and one O atom has moved 1.1 Å off its site, and two O have formed a bond of 1.43 Å.", "The closed shell at a charge of +2 came out unstable beside a stable open one, from whose structure it may not have been started. So a lower form or spin of it may have been missed, and its energy and levels aren't settled.", "These numbers aren't settled, and are only for information. The charges that came out stable are +4, +3 and 0. With the Fermi level at the valence-band top, the formation energy came out at −0.10 eV at a charge of +2.", "With the Fermi level at the valence-band top, the formation energy is 7.11 eV at a charge of −1 and 10.80 eV at −2. By these runs those charges are never stable, and in a larger cell the defect may not keep them.", "O₂ is taken as no richer than at 1000 K and 1 bar, and all else is at 0 K. With the Fermi level less than 0.64 eV above the valence-band top its energy is below zero, so it would form until it had pushed the Fermi level back.", "By this method, but for the move of the valence-band top to HSE06's, the last hole at a charge of +4 is bound hardly more deeply, if at all, than one that traps itself in the perfect crystal, which gains 0.35 eV with its self-interaction avoided. So it may belong or pass to the host, and that charge may not be stable. In such a compound of Ti, HSE06's gap may be too wide as well as too narrow, and the levels' depths err with it. The edges' error also passes into the formation energies of charged states, and of those with a shallow or localised carrier.", "At a charge of +4 or +3, some of the holes are in a bond between the host's own O atoms. In r²SCAN the lowest such bond that we found in the perfect crystal, calculated likewise, has its own level (+2/0) 0.58 eV above the valence-band top. The perfect crystal wasn't tried with several such bonds, which may attract each other, so a level at which a second one forms may still be the host's.", "The chemical potentials rest on energies at 0 K in r²SCAN, by our DFT code, of the elements, the host and any competing phases, each relaxed within its symmetry and searched for lower magnetic states in small cells. Those phases were picked from lists of known and predicted crystals by earlier calculations and learned potentials' estimates, so one may have been missed. Unmeasured cells that seem to be only the host with a little of the guest weren't counted.", "The formation energy depends only on the difference between the two chemical potentials, and other pairs may give the same.", "The potentials depend on a compound that is made of molecules, and is counted as a solid at 0 K. If it's a gas in a real growth, the defect's cost could differ by an eV or more.", "Between the charges +4 and +3 this C's Bader charge changes by only 0.01 e, so the carriers that make that difference probably lie mostly on the host's atoms.", "Between the charges +3 and 0 this C's Bader charge changes by only 0.01 e, so the carriers that make that difference probably lie mostly on the host's atoms."], "on HSE06": ["Our DFT code then relaxed the perfect cell and eight of the defect's structures in HSE06, on the same lattice. The perfect cell's atoms moved by up to 0.01 Å, which gained 0.06 eV, and the defect's structures were given the same moves beforehand. The valence-band top and the gap of 3.67 eV are HSE06's by our DFT code for the crystal's own cell, whose atoms were relaxed likewise, but on a k-mesh and with its symmetry kept. That widened the gap by 0.04 eV.", "The study in r²SCAN has these doubts. The closed shell at a charge of +2 came out unstable beside a stable open one, from whose structure it may not have been started. So a lower form or spin of it may have been missed, and its energy and levels aren't settled. The hybrid started only from its structures and what those became in the other hybrid, so a level beside a charge of +2 isn't settled here either.", "At each structure's end our DFT code searched for a lower electronic state, with the net spin free. The atoms were held in that search, so it can miss a state that is lower only once they have moved. For the states that count it found none more than 0.03 eV lower.", "At a charge of +3 the defect was also relaxed from the structure and spin that it has in DD-RSH-CAM, which gave no clearly lower state that it holds tightly.", "With r²SCAN, VASP also relaxed the states that are stable or nearly so in a larger supercell, of 144 atoms whose images lie 12.2 Å apart, and corrected them likewise. That changed their energies by +0.25 eV at +4, +0.24 eV at +3, +0.11 eV at +2, −0.05 eV at +1 and −0.04 eV at 0. HSE06 wasn't run in that cell, and its energies at those charges are given the same changes. Any other charge takes the change of the nearest one that was repeated.", "As the Fermi level rises through the gap, the defect's charge seems to go from +4 to +3, then 0. (+4/+3) lies 0.93 eV above the valence-band top and 2.74 eV below the conduction-band bottom. (+3/0) isn't settled, and came out 1.45 eV above the valence-band top and 2.22 eV below the conduction-band bottom. It takes more than one electron at once (negative U), and there the charge +2 lies 0.34 eV higher and +1 lies 0.55 eV higher. No negative state was found to be stable in the gap.", "Not all of that study's levels are settled.", "At a charge of 0, it has 3 O at 1.27 to 1.30 Å, where Ti had 6 O at 1.94 to 1.97 Å (of which 3 O are now 2.84 to 3.03 Å away), and lies 1.2 Å off the site. At a charge of +3, with one unpaired electron and 92% of the atoms' spin on two O, it has 3 O at 1.26 to 1.31 Å, where Ti had 6 O at 1.94 to 1.97 Å (of which 3 O are now 2.80 to 2.97 Å away), and lies 1.2 Å off the site, and one O atom has moved 1.1 Å off its site, and two O have formed a bond of 1.29 Å. At a charge of +4, it has 3 O at 1.27 to 1.30 Å, where Ti had 6 O at 1.94 to 1.97 Å (of which 3 O are now 2.32 to 2.74 Å away), and lies 1.2 Å off the site, and one O atom has moved 1.4 Å towards the defect's site, and two O have formed a bond of 1.41 Å.", "At a charge of +2 it can rearrange, but the best such structure that was found misses being stable by 0.34 eV where it comes nearest: it has 3 O at 1.27 to 1.29 Å, where Ti had 6 O at 1.94 to 1.97 Å (of which 3 O are now 2.46 to 2.96 Å away), and lies 1.2 Å off the site, and one O atom has moved 1.1 Å off its site, and two O have formed a bond of 1.41 Å.", "The defect's own relaxation in HSE06 gained 0.12 eV at +4, 0.15 eV at +3, 0.09 eV at +2, 0.13 eV at +1, 0.09 eV at 0, 0.09 eV at −1 and 0.13 eV at −2.", "The following capture's numbers are only for information, and aren't settled, since one of its two states isn't counted as stable. At a charge of +3 the defect can capture an electron from the conduction-band bottom, which frees 1.88 eV. Of that relaxation, 0.23 eV is the correction for the cell's size, mostly for the ions' polarisation beyond it. The motion and its forces are only those within the cell. Any error in HSE06's gap passes into these energies. So this capture's relaxation probably includes a step from one well to another, which one pair of parabolas doesn't describe, and no phonon energy, Huang–Rhys factor, barrier or width is given. This capture is at the level (+3/+2), 1.79 eV above the valence-band top and 1.88 eV below the conduction-band bottom. That isn't among the levels above, since the state at a charge of +2 misses being stable by 0.34 eV where it comes nearest. In that state, it has 3 O at 1.27 to 1.29 Å, where Ti had 6 O at 1.94 to 1.97 Å (of which 3 O are now 2.46 to 2.96 Å away), and lies 1.2 Å off the site, and one O atom has moved 1.1 Å off its site, and two O have formed a bond of 1.41 Å.", "In the study in r²SCAN, but for the move of the valence-band top to HSE06's, the last hole at a charge of +4 is bound hardly more deeply, if at all, than one that traps itself in the perfect crystal, which gains 0.35 eV with its self-interaction avoided. So it may belong or pass to the host, and that charge may not be stable. In such a compound of Ti, HSE06's gap may be too wide as well as too narrow, and the levels' depths err with it.", "The search can miss holes that are trapped on separate anions, and the hybrid was given a further start for them only where its notes say so, on one choice of atoms. So a state with several holes may lie lower than any here, by some tenths of an eV or more, which would move or add levels on the valence band's side.", "At a charge of +4 or +3, some of the holes are in a bond between the host's own O atoms. In HSE06 the lowest such bond that we found in the perfect crystal, calculated likewise, has its own level (+2/0) 0.83 eV above the valence-band top. The perfect crystal wasn't tried with several such bonds, which may attract each other, so a level at which a second one forms may still be the host's."], "on DD-RSH-CAM": ["Our DFT code then relaxed the perfect cell and eight of the defect's structures in DD-RSH-CAM, on the same lattice. The perfect cell's atoms moved by up to 0.03 Å, which gained 0.19 eV, and the defect's structures were given the same moves beforehand. The valence-band top and the gap of 4.66 eV are DD-RSH-CAM's by our DFT code for the crystal's own cell, whose atoms were relaxed likewise, but on a k-mesh and with its symmetry kept. That widened the gap by 0.09 eV. DD-RSH-CAM's share of exact exchange falls from 100% at short range to 17% at long range, which is the inverse of the crystal's electronic permittivity, and is half way between at 0.3 Å. Where a band edge is made of d levels whose shell isn't full, DD-RSH-CAM's gap can be far too wide: by 1 to 3 eV in the monoxides from MnO to NiO (Liu et al., 2020, J. Phys.: Condens. Matter 32, 015502). In our tests it is 0.7 eV too wide in TiO₂, whose shell is empty, and in LiCoO₂, whose cobalt has no moment, it is 6.5 eV where HSE06 gives 4.2.", "The study in r²SCAN has these doubts. The closed shell at a charge of +2 came out unstable beside a stable open one, from whose structure it may not have been started. So a lower form or spin of it may have been missed, and its energy and levels aren't settled. The hybrid started only from its structures and what those became in the other hybrid, so a level beside a charge of +2 isn't settled here either.", "At each structure's end our DFT code searched for a lower electronic state, with the net spin free. The atoms were held in that search, so it can miss a state that is lower only once they have moved. For the states that count it found none more than 0.03 eV lower.", "At a charge of +3 the defect was also relaxed from the structure and spin that it has in HSE06, which gave no clearly lower state that it holds tightly.", "With r²SCAN, VASP also relaxed the states that are stable or nearly so in a larger supercell, of 144 atoms whose images lie 12.2 Å apart, and corrected them likewise. That changed their energies by +0.25 eV at +4, +0.24 eV at +3, +0.11 eV at +2, −0.05 eV at +1 and −0.04 eV at 0. DD-RSH-CAM wasn't run in that cell, and its energies at those charges are given the same changes. Any other charge takes the change of the nearest one that was repeated.", "As the Fermi level rises through the gap, the defect's charge seems to go from +4 to +3, then 0. (+4/+3) lies 1.22 eV above the valence-band top and 3.44 eV below the conduction-band bottom. (+3/0) isn't settled, and came out 2.07 eV above the valence-band top and 2.59 eV below the conduction-band bottom. It takes more than one electron at once (negative U), and there the charge +2 lies 0.38 eV higher and +1 lies 0.33 eV higher. No negative state was found to be stable in the gap.", "That puts (+4/+3) 2.89 eV and (+3/0) 2.38 eV below HSE06's conduction-band bottom. Not all of that study's levels are settled.", "At a charge of 0, it has 3 O at 1.26 to 1.29 Å, where Ti had 6 O at 1.95 Å (of which 3 O are now 2.87 to 3.06 Å away), and lies 1.2 Å off the site. At a charge of +4, it has 3 O at 1.26 to 1.29 Å, where Ti had 6 O at 1.95 Å (of which 3 O are now 2.33 to 2.75 Å away), and lies 1.2 Å off the site, and one O atom has moved 1.4 Å off its site, and two O have formed a bond of 1.39 Å.", "At a charge of +2 it can rearrange, but the best such structure that was found misses being stable by 0.38 eV where it comes nearest: it has 3 O at 1.27 Å, where Ti had 6 O at 1.95 Å (of which 3 O are now 2.46 to 3.00 Å away), and lies 1.2 Å off the site, and one O atom has moved 1.2 Å off its site, and two O have formed a bond of 1.41 Å.", "The defect's own relaxation in DD-RSH-CAM gained 0.25 eV at +4, 0.44 eV at +3, 0.21 eV at +2, 0.29 eV at +1, 0.21 eV at 0, 0.19 eV at −1 and 0.26 eV at −2.", "The following capture's numbers are only for information, and aren't settled, since one of its two states isn't counted as stable. At a charge of +2 the defect can capture a hole from the valence-band top, which frees 2.45 eV. Its luminescence isn't settled, since in one parabola the forces would account for under half of the relaxation within the cell (as where a bond forms or breaks, or more rarely where one k-point sets the two states' unlike orientations apart in energy), so these numbers are only for information. Of that relaxation, 0.41 eV is the correction for the cell's size, mostly for the ions' polarisation beyond it. The motion and its forces are only those within the cell. Any error in DD-RSH-CAM's gap passes into these energies. So this capture's relaxation may include a step from one well to another, which one pair of parabolas doesn't describe, and no phonon energy, Huang–Rhys factor, barrier or width is given. This capture is at the level (+3/+2), 2.45 eV above the valence-band top and 2.21 eV below the conduction-band bottom. That isn't among the levels above, since the state at a charge of +2 misses being stable by 0.38 eV where it comes nearest. In that state, it has 3 O at 1.27 Å, where Ti had 6 O at 1.95 Å (of which 3 O are now 2.46 to 3.00 Å away), and lies 1.2 Å off the site, and one O atom has moved 1.2 Å off its site, and two O have formed a bond of 1.41 Å.", "In the study in r²SCAN, but for the move of the valence-band top to HSE06's, the last hole at a charge of +4 is bound hardly more deeply, if at all, than one that traps itself in the perfect crystal, which gains 0.35 eV with its self-interaction avoided. So it may belong or pass to the host, and that charge may not be stable.", "The search can miss holes that are trapped on separate anions, and the hybrid was given a further start for them only where its notes say so, on one choice of atoms. So a state with several holes may lie lower than any here, by some tenths of an eV or more, which would move or add levels on the valence band's side.", "At a charge of +4 or +3, some of the holes are in a bond between the host's own O atoms. In DD-RSH-CAM the lowest such bond that we found in the perfect crystal, calculated likewise, has its own level (+2/0) 1.30 eV above the valence-band top. The perfect crystal wasn't tried with several such bonds, which may attract each other, so a level at which a second one forms may still be the host's."]}, "run_times": ["HSE06 single point, with a search for lower states, in our DFT code (72 atoms): 17 s on one H200.", "HSE06 relaxation, with a search for lower states, in our DFT code (72 atoms): 12 s on one H200.", "HSE06 band edges of the host in our DFT code (6 atoms): 8 s on 16 vCPUs (AMD EPYC).", "HSE06 relaxation of the host's own cell in our DFT code (6 atoms): 70 s on 8 vCPUs (Intel Xeon).", "HSE06 band edges of the host in our DFT code (6 atoms): 18 s on 8 vCPUs (AMD EPYC).", "HSE06 relaxation, with a search for lower states, in our DFT code, 9 runs (72 atoms): 372 to 3,238 s each on 8 vCPUs (AMD EPYC, Intel Xeon).", "DD-RSH-CAM single point, with a search for lower states, in our DFT code (72 atoms): 22 s on one H200.", "DD-RSH-CAM relaxation, with a search for lower states, in our DFT code (72 atoms): 15 s on one H200.", "DD-RSH-CAM band edges of the host in our DFT code (6 atoms): 13 s on 16 vCPUs (AMD EPYC).", "DD-RSH-CAM relaxation of the host's own cell in our DFT code (6 atoms): 35 s on 8 vCPUs (AMD EPYC).", "DD-RSH-CAM band edges of the host in our DFT code (6 atoms): 32 s on 8 vCPUs (AMD EPYC).", "DD-RSH-CAM relaxation, with a search for lower states, in our DFT code, 10 runs (72 atoms): 568 to 6,239 s each on 8 vCPUs (AMD EPYC, Intel Xeon).", "HSE06 single point, with a search for lower states, in our DFT code (72 atoms): 241 s on 8 vCPUs (Intel Xeon).", "DD-RSH-CAM single point, with a search for lower states, in our DFT code (72 atoms): 1,100 s on 8 vCPUs (Intel Xeon).", "HSE06 single point of a reference in our DFT code, 2 runs (2 to 4 atoms): 24 to 37 s each on 8 vCPUs (AMD EPYC).", "r²SCAN single point, with a search for lower states, in our DFT code, 4 runs (72 atoms): 30 to 128 s each on 8 vCPUs (AMD EPYC, Intel Xeon).", "r²SCAN single point of a reference in our DFT code, 2 runs (2 to 4 atoms): 4 to 6 s each on 8 vCPUs (AMD EPYC)."]}